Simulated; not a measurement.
{"formula": "AgB3O5", "space_group": "Pna2_1", "property": "refractive index and optical absorption", "method": {"name": "r²SCAN by independent particles, moved to HSE06's gap, without excitons, local fields, phonons or spin–orbit coupling", "program": "dft", "known_error": "In our tests on 54 crystals with direct gaps over 1.2 eV, it missed the refractive index measured below the gap by 3% on average, while Abbe numbers were about a quarter too high, and absorption near the edge was often only half the measured."}, "notes": ["The remaining notes are on the crystal's structure and ground state.", "A crystal with this formula and space group has been made, but this one began from another, predicted structure, and needn't have the same arrangement of atoms.", "r²SCAN puts Cu's and Ag's filled d levels too high, so such a compound's gap is typically 0.8 to 1.5 eV too narrow, and can close."], "structure": {"cell": {"a": 9.129, "b": 7.917, "c": 5.105}, "sites": [["Ag", "4a", 0.0533, 0.0542, 0], ["B", "4a", 0.0143, 0.6437, 0.1378], ["B", "4a", 0.1804, 0.4266, 0.9623], ["B", "4a", 0.1773, 0.7199, 0.7818], ["O", "4a", 0.0783, 0.4909, 0.1567], ["O", "4a", 0.0703, 0.764, 0.965], ["O", "4a", 0.1028, 0.3078, 0.7856], ["O", "4a", 0.1997, 0.8376, 0.5914], ["O", "4a", 0.2428, 0.5662, 0.7997]], "relaxed_in": "r²SCAN", "starting_structure": "a guess, made by putting other elements into another crystal's structure, and relaxing or resizing it with learned potentials"}, "values": {"refractive_index_at_long_wavelengths": 1.7, "electronic_permittivity": 2.88, "refractive_index_at_589_nm": 1.72, "refractive_index_at_589_nm_by_polarisation": {"along a": 1.69, "along b": 1.74, "along c": 1.71}, "birefringence_at_long_wavelengths": 0.048, "birefringence_at_589_nm": 0.05, "abbe_number": 60, "onset_of_direct_absorption_at_1_per_μm_eV": 5.35, "onset_above_band_gap_eV": 0.84, "onset_of_direct_absorption_at_10_per_μm_eV": 6.71, "direct_absorption_at_589_nm_per_μm": 0, "efficiency_of_an_ideal_solar_cell_0.5_μm_thick_by_direct_absorption_percent": 0.0}, "ground_state": {"method": "r²SCAN", "program": "dft", "energy_above_hull_meV_per_atom": 0, "magnetic_order": "none"}, "notes_on_the_results": {"notes": ["Every transition is moved up by 1.35 eV, which makes the least direct gap 4.52 eV, as in HSE06. That is also its band gap.", "The transition across r²SCAN's least direct gap, at Γ, is forbidden or nearly so: its Kane energy 2|p|²/m is under 0.01 eV. No transition at that point up to 3.0 eV higher has a mean Kane energy of 1 eV.", "Direct absorption that is under 1 per μm, but can still matter in a thick piece, begins at the least direct gap of 4.52 eV.", "Some polarisation reaches 1 per μm at 5.18 eV, and at 5.50 eV all of them do, a spread of 0.32 eV. By axis, it is first reached at 5.18 eV along a, 5.50 eV along b and 5.36 eV along c.", "Up to 12 eV, the mean ε₂, smoothed by 0.1 eV, has peaks of 2.6 at 9.9 eV and 3.0 at 11.0 eV.", "The onsets share the error of HSE06's gap. In our tests on crystals other than halides to which it gave 4 to 6 eV, HSE06 missed 14 measured band gaps by 0.4 eV on average, nearly always too narrow, and 28 edges of absorption by as much, either way."]}, "run_times": {"this_property": ["HSE06 single point with band energies (36 atoms, 16 k-points, bands at 4 k-points): 28 s on 16 vCPUs (AMD EPYC).", "r²SCAN single point with independent-particle optics (36 atoms, 54 k-points, 205 bands, k·p interpolation between the k-points): 2.5 min on 4 vCPUs (AMD EPYC).", "r²SCAN single point with independent-particle optics (36 atoms, 54 k-points, 1 k-point for the optics, 52 empty bands): 64 s on 4 vCPUs (AMD EPYC).", "Together these used 22 vCPU-minutes."]}}